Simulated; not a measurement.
{"formula": "Sr2CrWO6", "space_group": "P2_1/c", "property": "Bader charges", "method": {"name": "r²SCAN+U (U = 1 eV on Cr and 3 eV on W), with Bader's analysis of the density", "program": "our DFT code", "known_error": "In our tests on over 100 crystals, our DFT code's and VASP's mean charges of an element differed by 0.01 e in the median, and by about 0.3 e at most, in perchlorates, where our DFT code's match a calculation with all the electrons."}, "notes": ["A Bader charge is not an oxidation state: in a salt it's usually smaller, and in an alloy it also counts how the atoms share the space.", "Our own script averages the atoms' charges, and gives any maximum of the density on a bond between two like atoms of a non-metal or metalloid to those atoms.", "The values leave out spin–orbit coupling.", "The remaining notes are on the crystal's structure and ground state.", "The gap in r²SCAN+U may be too narrow, but a U on Mo or W can also open a gap in a crystal that is really a metal.", "The magnetic orders were compared without spin–orbit coupling, which is strong on W, and can change which is lowest.", "r²SCAN+U can choose the wrong magnetic order, or give one to a crystal that really has none."], "caution": "The crystal's structure or ground state is in some doubt; see the notes after the results.", "structure": {"cell": {"a": 5.555, "b": 5.527, "c": 9.682, "beta": 125.27}, "sites": [["Sr", "4e", 0.2493, 0.0064, 0.7488], ["Cr", "2a", 0, 0, 0], ["W", "2d", 0.5, 0, 0.5], ["O", "4e", 0.2136, -0.0001, 0.2489], ["O", "4e", 0.256, 0.7407, 0.0193], ["O", "4e", 0.2839, 0.2448, 0.017]], "relaxed_in": "r²SCAN+U (U = 1 eV on Cr and 3 eV on W)", "starting_structure": "a calculated one from the Alexandria database"}, "values": {"mean_charges_e": {"Sr": 1.63, "Cr": 1.9, "W": 2.83, "O": -1.33}, "mean_basin_volumes_Å3": {"Sr": 15.5, "Cr": 7.5, "W": 9.3, "O": 12.3}}, "ground_state": {"method": "r²SCAN+U", "program": "our DFT code", "energy_above_hull_meV_per_atom": 13, "magnetic_order": "ferrimagnetic"}, "notes_on_the_results": {"notes": ["The remaining notes are on the crystal's structure and ground state.", "The lowest calculated mixture of competing phases rests on the fitted energy of W, with which that metal's compounds are usually off by 0.1 eV for each of its atoms, and seldom by over 0.3. Alloys and other metal-rich compounds of W are left out in r²SCAN+U, and one of them might lower the mixture."]}, "run_times": {"this_property": ["Our DFT code, r²SCAN+U single point with Bader charges (20 atoms, 150 k-points, spin-polarised): 47 s on 16 vCPUs (AMD EPYC)."]}}